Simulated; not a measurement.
{"formula": "Tl3In2Br5", "space_group": "C2/m", "property": "spin–orbit splittings at the band edges", "method": {"name": "r²SCAN with spin–orbit coupling", "program": "dft", "known_error": "In our tests on 11 semiconductors with no atom heavier than tellurium, r²SCAN's split-off energies were typically 5% under the measured ones (in Carrier and Wei, arXiv:cond-mat/0403409), while its gaps are usually too narrow, and its spin splittings have had only one test against measurement (Sakano et al., arXiv:1205.3005)."}, "notes": ["The bands, and so the gap, were made self-consistent with spin–orbit coupling, with no atom moved.", "The crystal has an inversion, which with time reversal keeps every level twofold, so no band's spins are split.", "Coordinates of k are in the reciprocal axes of the conventional cell.", "The remaining notes are on the crystal's structure and ground state.", "Without spin–orbit coupling, the gap in r²SCAN+rVV10 of a halide of Tl or Pb is typically about 10% too narrow.", "With spin–orbit coupling a gap in r²SCAN+rVV10 is usually too narrow, so it needn't be nearer the real one than the gap without."], "structure": {"cell": {"a": 15.438, "b": 4.658, "c": 11.379, "beta": 119.42}, "sites": [["Tl", "2a", 0, 0, 0], ["Tl", "4i", 0.2017, 0, 0.7998], ["In", "4i", 0.4009, 0, 0.5993], ["Br", "2c", 0, 0, 0.5], ["Br", "4i", 0.1992, 0, 0.3024], ["Br", "4i", 0.4004, 0, 0.1017]], "relaxed_in": "r²SCAN+rVV10", "starting_structure": "a calculated one from the Alexandria database"}, "values": {"r²SCAN_gap_without_the_coupling_eV": 1.77, "r²SCAN_gap_with_the_coupling_eV": 1.63, "valence_top_at": "zone-boundary point k = (0.5, 0.5, −0.5)", "conduction_bottom_at": "zone-boundary point k = (1, 0, −0.5)", "valence_spin_splitting_meV": 0, "valence_spin_splitting_coefficient_α_eV_Å": 0, "conduction_spin_splitting_meV": 0, "conduction_spin_splitting_coefficient_α_eV_Å": 0}, "ground_state": {"method": "r²SCAN+rVV10", "program": "dft", "energy_above_hull_meV_per_atom": 51, "magnetic_order": "none"}, "notes_on_the_results": {"notes": ["Without the coupling, neither edge is a threefold level that lies clear of the other bands, so no split-off energy is given."]}, "run_times": {"this_property": ["r²SCAN single point, 2 runs (10 atoms): 17 s (30 k-points) and 31 s (108 k-points) on 4 vCPUs (Intel Xeon).", "r²SCAN single point with band energies (10 atoms, 30 k-points, bands at 63 k-points): 14 s on 16 vCPUs (Intel Xeon).", "r²SCAN single point with band energies (10 atoms, 30 k-points, bands at 38 k-points): 14 s on 4 vCPUs (Intel Xeon).", "r²SCAN+SOC single point with band energies (10 atoms, 30 k-points, with a search for the band edges over many further k-points): 19 s on 16 vCPUs (Intel Xeon).", "Together these used 13 vCPU-minutes."]}}